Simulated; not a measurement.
{"formula": "Rb2Co2NpS4", "space_group": "C2/m", "property": "plasma frequency and Fermi velocity", "method": {"name": "r²SCAN", "program": "The DFT code and BoltzTraP2 26.3.1", "known_error": "In our tests on 28 metals, its plasma frequencies missed the measured ones by 13% in the median and were mostly too high, most of all in the magnets Fe and FeSn, at 1.7 and 2.6 times the measured."}, "notes": ["BoltzTraP2 interpolated the bands from 770 irreducible k-points. The sums over the Fermi surface are at 300 K, without spin–orbit coupling. The plasma frequency is Drude's, unscreened. All electrons are taken to have one mean free path λ, which isn't calculated. Correlations that make electrons heavier are left out.", "In reality an actinide's 5f bands are much changed by spin–orbit coupling and by correlation, which are left out, so these figures are only a rough guide wherever those bands reach the Fermi level.", "These are the figures of the magnetic order that is given, and can change much with that order.", "The remaining notes are on the crystal's structure and ground state.", "A partly filled 5f shell has several states in r²SCAN, and a calculation can end in one that is up to 0.1 eV per atom above the lowest, with another gap and another ranking of the magnetic orders. In our tests, r²SCAN's volumes for metals with moments on uranium, plutonium or americium ran from 6% too small to 15% too large.", "The ground state's moments on neptunium are the spins alone, without the orbital moments that spin–orbit coupling brings. The real moments on neptunium, and their order, may be quite different, and in many such metals they vanish.", "DFT can miss strong correlation in the 5f bands of neptunium, so the real states at the Fermi level may be quite different.", "r²SCAN can give a metal moments that are too large, or that the real one lacks, and can choose the wrong order.", "r²SCAN puts the magnetic metals Cr, Fe and Co too low in energy beside many of their compounds, so this crystal's energy above the hull may be too high."], "caution": "Some of these results are doubtful; see the notes after them.", "values": {"plasma_frequency_eV": 1.38, "rms_fermi_velocity_1e5_m_per_s": 2.74, "resistivity_times_mean_free_path_1e-16_ohm_m2": 75.6, "lowest_plasma_frequency_eV": 0.11, "highest_plasma_frequency_eV": 2.36, "resistivity_times_mean_free_path_along_best_axis_1e-16_ohm_m2": 26.0, "resistivity_times_mean_free_path_along_worst_axis_1e-16_ohm_m2": null, "spin_polarisation_of_current_percent": -100}, "structure": {"cell": {"a": 14.636, "b": 3.962, "c": 7.845, "beta": 109.15}, "sites": [["Rb", "4i", 0.1317, 0, 0.5518], ["Co", "4i", 0.3144, 0, 0.0034], ["Np", "2a", 0, 0, 0], ["S", "4i", 0.2022, 0, 0.1617], ["S", "4i", 0.4715, 0, 0.2229]], "relaxed_in": "r²SCAN", "starting_structure": "a calculated one from the Alexandria database"}, "ground_state": {"method": "r²SCAN", "program": "dft", "energy_above_hull_meV_per_atom": 30, "magnetic_order": "ferrimagnetic", "kind_of_order_is_decided_in_this_method": false}, "notes_on_the_results": {"notes": ["The plasma frequency is 2.36 eV along b, 0.37 along a and 0.11 normal to the ab plane, with a root mean square of 1.38.", "The resistivity times λ is 26.0 × 10⁻¹⁶ Ω m² along b, 840 along a and 11000 normal to the ab plane, with a harmonic mean of 75.6. A product of over 999 isn't given as a value, since it is only rough, and the k-mesh's noise can make it far too low.", "The mean plasma frequency is 0.00 eV for the majority spin and 1.38 eV for the minority spin, which add in squares. In these sums the two spins have 0.00 and 0.23 states per eV and atom. With one relaxation time, the current's spin polarisation is 100%, in favour of the minority spin.", "A plasma frequency under 0.2 eV may be mostly the k-mesh's noise.", "Its free electrons move almost only along one direction. Such a metal often opens a gap by a Peierls distortion, which needs a larger cell or less symmetry than the relaxation allows.", "The remaining notes are on the crystal's structure and ground state.", "The magnetic order is undecided, since the lowest states are too close to rank with confidence."]}, "run_times": {"this_property": ["r²SCAN single point with band energies, 5 runs (9 atoms, 640 k-points, spin-polarised): from 6.2 min to 9.1 min (both of those: bands at 320 k-points) on 16 vCPUs (Intel Xeon), summing to 39 min.", "BoltzTraP2, band interpolation and Boltzmann transport, 3 runs (9 atoms, 5 bands): from 3 s (121 irreducible k-points) to 4 s (770 irreducible k-points) on 4 vCPUs (AMD EPYC), summing to 10 s.", "Together these used 10 vCPU-hours."]}}